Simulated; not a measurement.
{"formula": "ZnMoF5", "space_group": "P2_1/c", "property": "a calculation that gave no result", "of": {"calculation": "magnetocrystalline anisotropy", "settings": {"functional": "r2SCAN", "self-consistent": false}}, "method": {"name": "magnetocrystalline anisotropy, for the crystal as relaxed in r²SCAN+U (U = 2.7 eV on Mo)", "program": "dft"}, "notes": ["The remaining notes are on the crystal's structure and ground state.", "The gap in r²SCAN+U may be too narrow, but a U on Mo or W can also open a gap in a crystal that is really a metal.", "r²SCAN+U can choose the wrong magnetic order, or give one to a crystal that really has none."], "caution": "The crystal's structure or ground state is in some doubt; see the notes after the results.", "structure": {"cell": {"a": 5.079, "b": 10.223, "c": 7.736, "beta": 108.08}, "sites": [["Zn", "4e", -0.0124, -0.0011, 0.2832], ["Mo", "4e", 0.4074, 0.2417, 0.1341], ["F", "4e", 0.0778, 0.118, 0.1111], ["F", "4e", 0.1572, 0.1026, 0.5149], ["F", "4e", 0.2439, 0.6428, 0.8222], ["F", "4e", 0.3641, 0.5838, 0.2507], ["F", "4e", 0.3768, 0.1751, 0.874]], "relaxed_in": "r²SCAN+U (U = 2.7 eV on Mo)", "starting_structure": "a calculated one from the Alexandria database"}, "ground_state": {"method": "r²SCAN+U", "program": "dft", "energy_above_hull_meV_per_atom": 67, "magnetic_order": "ferromagnetic", "kind_of_order_is_decided_in_this_method": false}, "notes_on_the_results": {"notes": ["The anisotropy is not settled, since second variation couldn't be solved, and self-consistent runs alone aren't made for an order of so low a symmetry. The finest k-mesh has 45 points, with a smearing of 0.05 eV.", "The remaining notes are on the crystal's structure and ground state.", "The magnetic order is undecided, since the lowest states are too close to rank with confidence.", "The gap depends on the order: in r²SCAN+U and on the same k-points, another state, with opposed spins and no net moment, has a gap that is 0.12 eV wider."]}, "run_times": {"this_calculation": ["r²SCAN single point with force-theorem magnetic anisotropy, stopped by an error (28 atoms, 45 k-points, spin-polarised): 53 s on 16 vCPUs (AMD EPYC).", "r²SCAN single point (28 atoms, 45 k-points, spin-polarised): 29 s on 16 vCPUs (AMD EPYC).", "pymatgen, Ewald sums of magnetic dipoles: 1 s on 4 vCPUs (AMD EPYC).", "Together these used 22 vCPU-minutes."]}}